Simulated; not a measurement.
{"material": "amorphous SiO₂/largely crystalline HfO₂ with an oxide layer of 75% Dy and 25% Ba", "family": "dipole layers between amorphous silica and largely crystalline hafnia", "design": {"dopant": "Dy", "codopant": "Ba", "share": 25}, "added_cations_1e14_per_cm2": {"Ba": 1.81, "Dy": 5.44}, "method": "Learned potentials made this structure. NEP89 quenched the two films, and PET-MAD relaxed them, and then, with every mass set to 25 u, melted the middle of the stack at 5000 K, held it at 3200 K for 4.5 ps, cooled it to 1400 K in 9 ps and then to 100 K, and relaxed it. r²SCAN in our DFT code at 500 eV (PAW, Γ point, dipole correction) then relaxed it for up to 12 steps, towards 0.12 eV/Å. Atoms tagged 0 stayed where the potentials put them, and those tagged 2 moved as one body. The undoped stacks' and crystalline oxides' values were calculated beforehand in our DFT code, with the same PAW files. A threshold shift is the vacuum step of a blank, which is the same stack with a layer of HfO₂, less this stack's. The learned potential is poor for open 4f shells, so it melted Y in place of Dy, and only the DFT relaxation tells the two apart. There Dy is trivalent, with its 4f electrons held in the core, so their levels are left out of the gap.", "check_against_measurements": "This method missed its check: for six elements, differences between mean shifts were 0.32 V off, where 0.25 was allowed and predicting no change gives 0.44. That supports a large change's direction, and not its size. The other quantities are unchecked. No measured shift was compared for Ba. Measured with Dy alone, in other stacks: about −0.25 V from a 1 nm cap, of which an unknown share reached the interface (Van Elshocht et al., Journal of Vacuum Science and Technology B 27, 209, 2009).", "limits": "There is no silicon channel, gate metal or fixed charge, and the layer was put at the interface by hand. The potentials have no explicit long-range electrostatics. PET-MAD's energies favour large dipoles more than r²SCAN's do, so it probably exaggerates differences between layers. The slab's free faces can set its gap. The melt's height is fixed by an assumed volume for each oxide, which the added thickness mostly repeats.", "note": "This is one small glass. Its step scatters from glass to glass by 0.6 to 1.2 V, depending on the layer, so only the mean of many is a prediction. A state's shares are as our DFT code divides it among the atoms, and another division would give other shares.", "caution": "Some of these results are doubtful; see the notes after them.", "zero_of_the_shifts": "The blank only adds HfO₂ to HfO₂, which should shift nothing, yet its vacuum step lies 0.26 ± 0.05 V from that of the stack with no layer, for an unknown cause. So the zero of these shifts is unsure by about that much, and those from the blank were mostly more negative than the measured ones.", "threshold_shift_of_all_cells_V": {"mean": -0.667, "standard_error": 0.075, "cells": 128, "mean_from_the_stack_with_no_layer": -0.402}, "r2SCAN": {"vacuum_step_hafnia_less_silica_eV": -1.317, "slab_gap_eV": 4.237, "highest_filled_state_shares": {"O": 0.94, "Si": 0.04, "Hf": 0.0, "Ba": 0.01, "Dy": 0.0}, "lowest_empty_state_shares": {"O": 0.51, "Si": 0.01, "Hf": 0.4, "Ba": 0.01, "Dy": 0.06}, "threshold_shift_V": -0.276, "largest_force_left_eV_per_angstrom": 0.452, "dopants": {"Ba": {"effective_coordination_number": 4.7, "oxygen_bond_angstrom": 2.638, "share_of_its_oxygens_on_Si": 0.6, "share_of_its_oxygens_on_Hf": 0.3}, "Dy": {"effective_coordination_number": 4.88, "oxygen_bond_angstrom": 2.23, "share_of_its_oxygens_on_Si": 0.35, "share_of_its_oxygens_on_Hf": 0.61}}, "Si_O_Si_bridges": 42, "oxygens_on_one_Si": 12, "O_O_bonds": 0}, "structure_from_the_learned_potentials": {"cell_angstrom": [10.5, 10.5, 29.0], "elements": "O O O Si O O Si O O Si Si Si O O Si Si O Si O Si O Si Si Si O O Si O Si O O O Si Si O O Si O O Si O O Si O O O O O O O O O O Si O Si Si O O Si O O O O O O O O Si O O O O O O O Hf Hf Hf Hf Hf Hf O Hf O Hf O O O O Hf O Hf O O O Hf O O Hf O O O O O O Hf Hf O O O O Hf Hf O O O O O O O O O O Hf O O O O O Hf Hf Hf Hf O Hf O Hf O O O O O Hf O Ba Dy Dy O O Dy Dy Dy O O O Ba Dy O O O O O", "tags": "1001000010000011101111011111001000101000010000101111001100011000011101012112222121111112122211222211221111112121212121112122212122112222121212211111111111111111111", "positions_angstrom": [[2.222, 6.654, 11.263], [1.394, 6.51, 7.274], [8.62, 4.161, 5.017], [0.908, 5.999, 10.45], [8.257, 10.079, 8.556], [5.277, 7.773, 5.489], [3.845, 8.242, 6.056], [9.301, 0.424, 6.455], [4.914, 8.252, 10.054], [4.896, 7.31, 8.767], [1.675, 0.043, 8.642], [8.517, 4.153, 8.145], [9.757, 8.275, 7.188], [2.667, 0.768, 7.605], [8.215, 10.08, 10.185], [7.303, 1.52, 14.049], [7.243, 0.04, 14.671], [6.628, 7.547, 6.342], [4.259, 5.927, 9.36], [3.367, 0.968, 10.927], [4.107, 2.005, 9.907], [1.247, 10.406, 15.539], [4.367, 3.67, 6.06], [5.456, 9.206, 11.258], [9.174, 9.04, 10.867], [9.721, 3.262, 11.413], [8.953, 4.655, 11.165], [10.194, 5.706, 11.508], [2.022, 5.938, 5.892], [6.277, 7.185, 7.909], [6.653, 10.017, 10.587], [3.202, 4.806, 5.925], [3.911, 0.792, 6.595], [8.727, 9.536, 7.106], [6.377, 2.819, 9.481], [3.847, 7.892, 7.66], [9.46, 1.744, 11.854], [3.892, 2.138, 5.637], [4.679, 3.568, 7.649], [0.535, 7.675, 7.995], [0.061, 2.708, 6.186], [8.564, 1.093, 10.735], [7.195, 4.681, 5.687], [7.486, 8.92, 6.275], [1.434, 8.998, 8.238], [0.747, 5.16, 5.175], [4.67, 9.58, 18.095], [3.81, 9.864, 5.814], [0.21, 7.009, 9.43], [0.734, 8.86, 15.475], [8.833, 1.714, 13.382], [6.208, 1.94, 12.978], [7.202, 4.192, 7.225], [10.064, 4.243, 5.836], [7.698, 4.788, 12.18], [3.254, 5.467, 10.546], [5.148, 2.332, 8.577], [7.341, 6.294, 5.626], [0.371, 0.977, 8.441], [1.503, 1.57, 13.148], [2.201, 0.142, 10.158], [2.702, 7.331, 5.302], [9.688, 4.899, 7.288], [8.979, 2.593, 8.261], [5.714, 4.137, 5.209], [1.859, 4.778, 9.904], [4.063, 4.668, 11.656], [8.466, 4.828, 9.626], [9.943, 1.676, 7.31], [5.775, 8.431, 12.608], [5.21, 1.019, 7.591], [4.304, 10.339, 11.592], [9.967, 0.818, 23.983], [1.167, 9.355, 18.224], [6.719, 8.142, 16.134], [1.218, 3.211, 21.967], [2.97, 4.628, 22.449], [1.217, 1.966, 23.555], [8.223, 7.21, 23.558], [8.194, 3.535, 19.749], [6.47, 4.629, 22.448], [10.018, 0.312, 18.749], [2.936, 9.577, 20.265], [7.11, 6.601, 17.463], [8.888, 7.692, 14.105], [2.947, 0.222, 18.493], [6.462, 4.439, 20.406], [8.229, 8.46, 21.976], [8.068, 4.976, 18.355], [1.219, 5.739, 22.168], [9.97, 9.874, 22.461], [1.221, 8.46, 21.975], [0.932, 3.043, 19.897], [4.148, 1.544, 19.29], [9.973, 8.506, 23.938], [2.969, 8.508, 23.931], [8.219, 1.963, 23.553], [2.967, 3.261, 23.923], [7.558, 2.698, 15.213], [6.337, 0.44, 18.398], [9.968, 3.259, 23.929], [4.718, 0.49, 22.164], [9.995, 4.412, 20.304], [6.049, 7.102, 19.04], [6.231, 9.867, 20.219], [2.991, 4.237, 20.271], [2.777, 5.396, 18.457], [5.712, 3.467, 16.331], [4.721, 5.743, 22.16], [5.666, 1.542, 16.88], [6.466, 3.26, 23.919], [4.596, 4.302, 18.034], [2.967, 9.876, 22.457], [9.67, 2.726, 15.493], [2.974, 6.066, 23.977], [4.454, 3.616, 14.993], [8.221, 0.486, 22.169], [1.344, 1.349, 18.892], [3.207, 7.358, 18.958], [1.378, 3.993, 18.237], [2.968, 0.82, 23.979], [9.612, 1.905, 19.879], [1.216, 0.488, 22.17], [4.716, 3.216, 21.965], [6.468, 9.877, 22.457], [6.692, 5.308, 15.946], [6.47, 6.066, 23.976], [2.152, 5.926, 16.637], [8.224, 3.211, 21.967], [8.221, 5.739, 22.164], [4.88, 8.418, 19.815], [4.89, 3.289, 19.831], [4.717, 1.966, 23.549], [4.722, 7.212, 23.555], [9.969, 6.064, 23.981], [9.97, 4.626, 22.453], [10.152, 9.555, 20.26], [1.22, 7.211, 23.559], [0.865, 6.481, 19.077], [6.472, 8.508, 23.929], [6.708, 2.19, 19.318], [4.72, 8.465, 21.972], [6.466, 0.82, 23.977], [1.259, 8.217, 19.867], [8.99, 7.183, 17.112], [0.29, 8.603, 12.539], [5.852, 3.388, 11.469], [8.136, 5.776, 14.295], [2.779, 1.872, 12.167], [8.233, 10.378, 17.866], [8.77, 9.004, 15.817], [5.452, 9.031, 14.621], [10.139, 5.289, 17.545], [2.588, 0.042, 16.455], [0.374, 1.006, 12.088], [9.558, 3.004, 17.373], [2.68, 5.026, 14.214], [2.522, 8.051, 16.621], [1.781, 0.221, 14.016], [0.973, 2.728, 14.124], [10.416, 0.732, 16.01], [3.728, 7.882, 14.975], [9.782, 4.718, 15.248]]}, "structure_after_r2SCAN": {"cell_angstrom": [10.5, 10.5, 29.0], "elements": "O O O Si O O Si O O Si Si Si O O Si Si O Si O Si O Si Si Si O O Si O Si O O O Si Si O O Si O O Si O O Si O O O O O O O O O O Si O Si Si O O Si O O O O O O O O Si O O O O O O O Hf Hf Hf Hf Hf Hf O Hf O Hf O O O O Hf O Hf O O O Hf O O Hf O O O O O O Hf Hf O O O O Hf Hf O O O O O O O O O O Hf O O O O O Hf Hf Hf Hf O Hf O Hf O O O O O Hf O Ba Dy Dy O O Dy Dy Dy O O O Ba Dy O O O O O", "tags": "1001000010000011101111011111001000101000010000101111001100011000011101012112222121111112122211222211221111112121212121112122212122112222121212211111111111111111111", "positions_angstrom": [[2.257, 6.438, 11.165], [1.394, 6.51, 7.274], [8.62, 4.161, 5.017], [0.919, 5.83, 10.338], [8.257, 10.079, 8.556], [5.277, 7.773, 5.489], [3.845, 8.242, 6.056], [9.301, 0.424, 6.455], [4.958, 8.192, 10.087], [4.896, 7.31, 8.767], [1.675, 0.043, 8.642], [8.517, 4.153, 8.145], [9.757, 8.275, 7.188], [2.667, 0.768, 7.605], [8.489, 9.918, 10.152], [7.599, 1.11, 13.898], [7.504, -0.361, 14.498], [6.628, 7.547, 6.342], [4.251, 5.895, 9.246], [3.518, 0.968, 10.727], [3.908, 2.106, 9.666], [1.462, 10.274, 15.211], [4.367, 3.67, 6.06], [5.61, 9.144, 11.244], [9.812, 9.157, 10.523], [9.358, 3.224, 11.488], [8.846, 4.687, 11.13], [10.225, 5.545, 11.409], [2.022, 5.938, 5.892], [6.277, 7.185, 7.909], [7.148, 9.311, 10.815], [3.202, 4.806, 5.925], [3.911, 0.792, 6.595], [8.727, 9.536, 7.106], [6.31, 2.735, 9.608], [3.847, 7.892, 7.66], [9.532, 1.662, 11.735], [3.892, 2.138, 5.637], [4.679, 3.568, 7.649], [0.535, 7.675, 7.995], [0.061, 2.708, 6.186], [8.56, 0.944, 10.735], [7.195, 4.681, 5.687], [7.486, 8.92, 6.275], [1.434, 8.998, 8.238], [0.747, 5.16, 5.175], [5.004, 9.262, 17.51], [3.81, 9.864, 5.814], [0.236, 6.916, 9.393], [0.898, 8.754, 15.085], [9.178, 1.307, 13.327], [6.572, 1.571, 12.806], [7.202, 4.192, 7.225], [10.064, 4.243, 5.836], [7.592, 4.938, 12.128], [3.271, 5.289, 10.363], [5.148, 2.332, 8.577], [7.341, 6.294, 5.626], [0.371, 0.977, 8.441], [1.662, 1.608, 12.895], [2.322, 0.038, 10.134], [2.702, 7.331, 5.302], [9.688, 4.899, 7.288], [8.979, 2.593, 8.261], [5.714, 4.137, 5.209], [1.858, 4.633, 9.72], [4.092, 4.495, 11.459], [8.411, 4.863, 9.589], [9.943, 1.676, 7.31], [5.478, 8.556, 12.705], [5.21, 1.019, 7.591], [4.776, 10.56, 11.115], [10.278, 0.521, 23.475], [1.488, 9.152, 17.753], [7.03, 7.589, 15.526], [1.529, 2.914, 21.459], [3.281, 4.332, 21.94], [1.528, 1.669, 23.047], [8.534, 6.914, 23.05], [8.541, 3.263, 19.165], [6.781, 4.333, 21.939], [10.328, 0.069, 18.22], [3.264, 9.327, 19.746], [7.407, 6.315, 17.178], [9.275, 7.542, 13.668], [3.29, -0.028, 17.964], [6.758, 4.071, 19.897], [8.54, 8.163, 21.467], [8.488, 4.991, 18.197], [1.53, 5.442, 21.66], [10.281, 9.578, 21.953], [1.532, 8.164, 21.466], [1.233, 2.755, 19.422], [4.61, 1.184, 18.816], [10.284, 8.21, 23.429], [3.28, 8.212, 23.423], [8.53, 1.667, 23.045], [3.278, 2.964, 23.415], [7.8, 2.29, 15.067], [6.578, 0.241, 17.867], [10.279, 2.963, 23.42], [5.029, 0.194, 21.656], [10.321, 4.112, 19.828], [6.207, 6.733, 18.661], [6.517, 9.626, 19.654], [3.3, 3.98, 19.767], [3.034, 5.112, 17.973], [5.932, 3.084, 15.841], [5.032, 5.446, 21.652], [5.676, 1.052, 16.213], [6.778, 2.963, 23.411], [4.709, 3.916, 17.459], [3.278, 9.58, 21.949], [9.862, 2.601, 15.242], [3.285, 5.769, 23.468], [5.108, 3.544, 14.198], [8.532, 0.19, 21.66], [1.726, 1.094, 18.414], [3.456, 7.107, 18.436], [1.644, 3.719, 17.771], [3.28, 0.524, 23.471], [9.941, 1.601, 19.407], [1.528, 0.192, 21.662], [5.027, 2.92, 21.456], [6.779, 9.581, 21.948], [6.983, 4.857, 15.896], [6.782, 5.77, 23.467], [2.194, 5.636, 16.218], [8.536, 2.914, 21.458], [8.532, 5.443, 21.656], [5.144, 8.175, 19.311], [5.171, 3.026, 19.295], [5.028, 1.669, 23.041], [5.033, 6.916, 23.046], [10.28, 5.768, 23.472], [10.281, 4.329, 21.944], [10.452, 9.291, 19.749], [1.532, 6.915, 23.051], [1.143, 6.26, 18.656], [6.783, 8.212, 23.42], [6.965, 2.156, 18.338], [5.031, 8.168, 21.464], [6.777, 0.523, 23.469], [1.552, 7.994, 19.402], [9.265, 6.982, 16.67], [0.736, 8.482, 12.243], [5.92, 3.262, 11.687], [8.174, 5.854, 14.136], [3.073, 1.779, 12.094], [8.489, 10.169, 17.415], [9.027, 8.759, 15.395], [5.495, 8.95, 14.785], [10.427, 5.128, 17.154], [2.929, -0.233, 15.928], [0.604, 1.331, 11.688], [9.659, 2.916, 17.152], [3.083, 5.024, 13.865], [2.528, 7.735, 16.242], [1.745, 0.161, 13.654], [1.196, 2.694, 13.975], [10.768, 0.628, 15.924], [3.969, 7.46, 14.834], [9.801, 4.539, 14.944]]}, "notes_on_the_results": {"known_limit": "Where our DFT code holds a lanthanide's 4f shell in the core, it uses pslibrary's PAW files with an added f projector. That projector was set by agreement with VASP, so a repeat in VASP isn't wholly independent. "}, "run_times": ["melt and quench of 2 cells with the learned potential PET-MAD, 64 runs (163 atoms): 2,041 to 4,757 s each on 4 vCPUs (AMD EPYC, Intel Xeon).", "r²SCAN relaxation in our DFT code, 128 runs (163 atoms): 119 to 1,450 s each on 16 vCPUs (AMD EPYC, Intel Xeon).", "HSE06 single point in our DFT code, 4 runs (163 atoms): 458 to 1,595 s each on 16 vCPUs (AMD EPYC, Intel Xeon)."]}